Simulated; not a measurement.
{"formula": "Au2ScO4", "space_group": "C2/c", "property": "refractive index and optical absorption", "method": {"name": "r²SCAN by independent particles, moved to HSE06's gap, without excitons, local fields, phonons or spin–orbit coupling", "program": "dft", "known_error": "We have no test on magnets, and in our tests on 54 other crystals with direct gaps over 1.2 eV, it missed the refractive index measured below the gap by 3% on average."}, "notes": ["The onsets share the error of HSE06's gap. We have no test on such magnets, and in our tests on 44 magnetic insulators of 3d metals HSE06 missed the measured gap by 0.7 eV on average.", "The remaining notes are on the crystal's structure and ground state.", "r²SCAN can choose the wrong magnetic order, or give one to a crystal that really has none."], "caution": "Some of these results are doubtful; see the notes after them.", "structure": {"cell": {"a": 8.04, "b": 9.795, "c": 5.752, "beta": 132.81}, "sites": [["Au", "4a", 0, 0, 0], ["Au", "4c", 0.25, 0.25, 0], ["Sc", "4e", 0, 0.3741, 0.25], ["O", "8f", 0.1666, 0.4281, 0.0788], ["O", "8f", 0.1848, 0.184, 0.2613]], "relaxed_in": "r²SCAN", "starting_structure": "a guess, made by putting other elements into another crystal's structure, and relaxing or resizing it with learned potentials"}, "values": {"refractive_index_at_long_wavelengths": 2.79, "electronic_permittivity": 7.76, "refractive_index_at_589_nm": 3.01, "refractive_index_at_589_nm_by_polarisation": {"at 63° from c": 3.48, "along b": 3.1, "at 20° from a": 2.72}, "birefringence_at_long_wavelengths": 0.143, "birefringence_at_589_nm": 0.764, "abbe_number": null, "onset_of_direct_absorption_at_1_per_μm_eV": 1.92, "onset_above_band_gap_eV": 0.14, "onset_of_direct_absorption_at_10_per_μm_eV": 1.97, "direct_absorption_at_589_nm_per_μm": 44, "efficiency_of_an_ideal_solar_cell_0.5_μm_thick_by_direct_absorption_percent": 22.3}, "ground_state": {"method": "r²SCAN", "program": "dft", "energy_above_hull_meV_per_atom": 131, "magnetic_order": "antiferromagnetic"}, "notes_on_the_results": {"notes": ["Every transition is moved up by 1.15 eV, which makes the least direct gap 1.84 eV, as in HSE06. The band gap in HSE06 is 1.77 eV, and without phonons nothing is absorbed between the two.", "The transition across r²SCAN's least direct gap is forbidden or nearly so: its Kane energy 2|p|²/m is under 0.01 eV. No transition at that point up to 3.0 eV higher has a mean Kane energy of 1 eV.", "The polarisations' onsets lie close together: their spread, from where one reaches 1 per μm to where all do, is 0.05 eV.", "Up to 9 eV, the mean ε₂, smoothed by 0.1 eV, has peaks of 8.2 at 2.1 eV, 9.6 at 4.6 eV and 8.3 at 7.3 eV.", "Light of 589 nm lies above the direct gap, so the index there is the real part of a complex one, which we haven't tested and which can change fast with the wavelength. The mean index doesn't rise from 656 nm to 486, where it is 3.65 and 2.38, so it has no Abbe number.", "Sunlight (AM1.5G) offers 20.4 mA/cm² above the band gap of 1.77 eV, of which a film 500 nm thick on a mirror, with no reflection at its front, absorbs 16.5 by direct transitions. With only the radiative loss of a perfect absorber with that gap, a film's efficiency would be 22.3%. That is as uncertain as the absorption near the edge.", "The shift exceeds the gap that it corrects, so the strength of the absorption near the edge is uncertain. Where that absorption is strong, the index is uncertain too, even at long wavelengths. In a magnet one shift for all transitions is crude, and those within an ion's own shell, which colour many such crystals, are missing. If p, d or f levels of Au form a band edge, spin–orbit coupling mixes them, which can brighten a weak or forbidden transition, though not one that parity forbids.", "The remaining notes are on the crystal's structure and ground state.", "Without a U, the gap in r²SCAN of a compound with moments on an open d shell can be several times too narrow."]}, "run_times": {"this_property": ["HSE06 single point with band energies (28 atoms, 24 k-points, bands at 7 k-points, spin-polarised): 74 s on 16 vCPUs (AMD EPYC).", "r²SCAN single point with independent-particle optics (28 atoms, 126 k-points, 242 bands, k·p interpolation between the k-points, spin-polarised): 4.2 min on 16 vCPUs (Intel Xeon).", "r²SCAN single point with independent-particle optics (28 atoms, 126 k-points, 1 k-point for the optics, 55 empty bands, spin-polarised): 2.7 min on 16 vCPUs (Intel Xeon).", "Together these used 2.2 vCPU-hours."]}}